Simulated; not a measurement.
{"formula": "Rb2Sn2SbAs", "space_group": "P3m1", "property": "orbital make-up of the electronic states", "method": {"name": "r²SCAN+rVV10, with Löwdin's projections of the states", "program": "our DFT code", "known_error": "In our tests on 61 crystals, our DFT code and VASP agreed within 0.05 eV on a centre and 1 point on a share nine times in ten, but another choice of orbitals often changes a share by 10 to 60% of itself, and typically moves a centre by 0.1 eV, or by 0.3 for an early metal's d and 0.7 for a metal's p."}, "notes": ["Our DFT code projects the states on free atoms' orbitals, made orthogonal by Löwdin's method, and our own script averages over energy, so counts and shares are approximate.", "A shell's centre is the mean energy of the middle 80% of its filled states, over all its element's atoms, and its marks are the means around their 10% and 90% points. Its count includes its share of the bonds, so a formally empty shell has one too.", "Energies are from the valence-band top, and states are counted down to −17 eV. A shell may have gaps between its marks, so its centre is a mean and needn't be a level. Weight in a distant band can pull a mark far out, and the centre too.", "The shares of the highest filled and the lowest empty state are means over any states that are degenerate with them. Those within 0.3 eV can differ, since a flatter band nearby can outweigh that state.", "The rest of the states lies in shells that aren't named, such as most elements' outer s, or in no orbital, as between the atoms. Most metals' empty p shells aren't projected on, so their neighbours' counts and shares take in part of that weight.", "These states are calculated without spin–orbit coupling, which would split Rb 4p, Sb 5p and Sn 5p."], "caution": "The crystal's structure or ground state is in some doubt; see the notes after the results.", "values": {"filled_shells": {"Rb 4p": {"electrons_per_atom": 6.0, "centre_eV": -12.33, "lower_mark_eV": -12.6, "upper_mark_eV": -12.0}, "Sn 5s": {"electrons_per_atom": 1.6, "centre_eV": -6.74, "lower_mark_eV": -10.4, "upper_mark_eV": -2.6}, "Sn 5p": {"electrons_per_atom": 2.5, "centre_eV": -2.55, "lower_mark_eV": null, "upper_mark_eV": -0.9}, "Sb 5s": {"electrons_per_atom": 1.6, "centre_eV": -8.97, "lower_mark_eV": -10.6, "upper_mark_eV": -5.1}, "Sb 5p": {"electrons_per_atom": 3.7, "centre_eV": -2.31, "lower_mark_eV": -6.0, "upper_mark_eV": -0.8}, "As 4s": {"electrons_per_atom": 1.7, "centre_eV": -10.65, "lower_mark_eV": -12.1, "upper_mark_eV": -6.3}, "As 4p": {"electrons_per_atom": 3.8, "centre_eV": -2.6, "lower_mark_eV": -6.1, "upper_mark_eV": -1.0}}, "shares_within_0.3_eV_of_the_valence_band_top_percent": {"As 4p": 29, "Sb 5p": 26, "Sn 5p": 26, "Sn 5s": 9, "Sb 5s": 1, "As 4s": 1, "the rest": 9}, "shares_within_0.3_eV_of_the_conduction_band_bottom_percent": {"Sn 5p": 48, "As 4s": 12, "As 4p": 10, "Sn 5s": 9, "Sb 5p": 7, "Sb 5s": 2, "the rest": 11}, "shares_of_the_highest_filled_state_percent": {"As 4p": 38, "Sb 5p": 22, "Sn 5p": 19, "Sn 5s": 14, "the rest": 6}, "shares_of_the_lowest_empty_state_percent": {"Sn 5p": 54, "As 4s": 12, "Sb 5p": 11, "Sb 5s": 3, "As 4p": 3, "Sn 5s": 3, "the rest": 15}}, "structure": {"cell": {"a": 4.293, "c": 13.374}, "sites": [["Rb", "1a", 0, 0, 0], ["Rb", "1b", "1/3", "2/3", 0.4823], ["Sn", "1c", "2/3", "1/3", 0.2713], ["Sn", "1c", "2/3", "1/3", 0.7877], ["Sb", "1a", 0, 0, 0.6795], ["As", "1b", "1/3", "2/3", 0.1773]], "relaxed_in": "r²SCAN+rVV10", "starting_structure": "a calculated one from the Open Quantum Materials Database"}, "ground_state": {"method": "r²SCAN+rVV10", "program": "our DFT code", "energy_above_hull_meV_per_atom": 13, "magnetic_order": "none"}, "notes_on_the_results": {"notes": ["Part of Sn 5p lies far down, among the s bands, which pull its lower mark down to −8.3 eV, so that isn't given as a value.", "The highest energy at which Rb 4p holds most of the states is −12.03 eV, and the next band begins 0.35 eV above that.", "The remaining notes are on the crystal's structure and ground state.", "In r²SCAN+rVV10, a gap as narrow as this crystal's is often half the real one, or less."]}, "run_times": {"this_property": ["Our DFT code, r²SCAN+rVV10 single point with density of states (6 atoms, 192 k-points, 1,125-point k-mesh for the density of states): 31 s on 16 vCPUs (Intel Xeon)."]}}